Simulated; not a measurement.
{"formula": "Cu2HgGeTeS3", "space_group": "Cm", "property": "surface energy and band edges", "of": {"face": "(2 0 -1)", "terminations": ["S, with 2 Cu at 0.11 Å beneath it as cut", "Ge, with HgS2 at 0.13 Å beneath it as cut"]}, "method": {"name": "r²SCAN on a slab", "program": "dft"}, "notes": ["The cut breaks 4.6 Cu–S (2.32 Å), 2.3 Ge–S (2.27 Å) and 2.3 Hg–Te (2.74 Å) bonds per nm², for the two new faces together.", "The slab's two sides differ, so its energy and stress are their means, and any pair of numbers is in the order of the terminations.", "The slab is bare and stoichiometric. A learned potential (PET-OMat) chose its cut.", "The values leave out spin–orbit coupling.", "The remaining notes are on the crystal's structure and ground state.", "r²SCAN puts Cu's and Ag's filled d levels too high, so such a compound's gap is typically 0.6 to 1.1 eV too narrow, and can close."], "caution": "Some of these results are doubtful; see the notes after them.", "structure": {"cell": {"a": 8.054, "b": 8.013, "c": 6.686, "beta": 125.65}, "sites": [["Cu", "4b", 0, 0.223, 0], ["Hg", "2a", 0.4894, 0, 0.4715], ["Ge", "2a", 0.9614, 0, 0.4617], ["Te", "2a", 0.3535, 0, 0.764], ["S", "2a", 0.8818, 0, 0.7364], ["S", "4b", 0.3461, 0.2755, 0.2049]], "relaxed_in": "r²SCAN", "starting_structure": "a calculated one from the Open Quantum Materials Database", "slab": {"atoms": 40, "thickness_A": 20.1, "surface_cell": {"a": 6.75, "b": 6.75, "gamma": 107.2}}}, "values": {"mean_surface_energy_J_per_m2": null, "ionisation_energy_eV": null, "electron_affinity_eV": null}, "ground_state": {"method": "r²SCAN", "program": "dft", "energy_above_hull_meV_per_atom": 73, "magnetic_order": "none"}, "notes_on_the_results": {"notes": ["As cut, the slab seems to have an electric field inside, from a polar cut or from charge that passes between its sides, and it wasn't relaxed. Another termination of this face needn't have one. Such a field tilts a slab's levels, and makes its energy depend on its thickness. So its figures are unreliable, and none is given as a value."], "on_the_method": {"known_error": "None applies, since it gives no value."}}, "run_times": {"this_property": ["The learned potential PET-OMat, first guess at the structure, which DFT may not use (8 atoms): 9 s on 4 vCPUs (AMD EPYC).", "The learned potential PET-OMat, screening and relaxations of candidate slabs, 4 runs (at most 128 atoms): from 58 s (1 face) to 4.6 min (13 faces) on 16 vCPUs, summing to 7.7 min.", "r²SCAN single point, 28 runs: from 19 s (16 atoms, 105 k-points) to 5.2 min (80 atoms, 48 k-points, cell with vacuum) on 16 vCPUs (AMD EPYC), summing to 36 min.", "r²SCAN single point, 4 runs (8 atoms): from 22 s (225 k-points) to 33 s (175 k-points) on 4 vCPUs (AMD EPYC), summing to 1.8 min.", "r²SCAN relaxation in a fixed cell, 4 runs (12 k-points, cell with vacuum): from 77 s (48 atoms, 6 steps) to 4.2 min (80 atoms, 7 steps) on 16 vCPUs (AMD EPYC), summing to 8.9 min.", "r²SCAN single point with band energies, 2 runs (15 k-points, bands at 17 k-points, cell with vacuum): 2.3 min (64 atoms) and 4.2 min (80 atoms) on 16 vCPUs (AMD EPYC).", "r²SCAN single point with band energies, 2 runs (8 atoms, bands at 1 k-point): 12 s (80 k-points) and 12 s (5×5×5 k-mesh) on 4 vCPUs (AMD EPYC).", "HSE06 single point with band energies, 2 runs (8 atoms, 80 k-points): 27 s (bands at 2 k-points) and 53 s (bands at 5 k-points) on 16 vCPUs (AMD EPYC).", "HSE06 single point (8 atoms, 80 k-points): 52 s on 16 vCPUs (AMD EPYC).", "HSE06 single point, 2 runs (48 atoms, 6 k-points, cell with vacuum): 2.9 to 3.0 min each on 16 vCPUs (AMD EPYC).", "Together these used 18 vCPU-hours.", "These runs were for 7 cuts of its faces together."]}}